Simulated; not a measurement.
{"material": "amorphous SiO₂/largely crystalline HfO₂ with an oxide layer of Ga, at 3.6×10¹⁴ cations/cm²", "family": "thinner and thicker dipole layers between amorphous silica and largely crystalline hafnia", "design": {"dopant": "Ga", "codopant": null, "share": 50, "cations": 4}, "added_cations_1e14_per_cm2": {"Ga": 3.63}, "method": "Learned potentials made this structure. NEP89 quenched the two films, and PET-MAD relaxed them, and then, with every mass set to 25 u, melted the middle of the stack at 5000 K, held it at 3200 K for 4.5 ps, cooled it to 1400 K in 9 ps and then to 100 K, and relaxed it. r²SCAN at 500 eV (PAW, Γ point, dipole correction) then relaxed it for up to 12 steps, towards 0.12 eV/Å. Atoms tagged 0 stayed where the potentials put them, and those tagged 2 moved as one body. The undoped stacks' and crystalline oxides' values were calculated beforehand in the DFT code, with the same PAW files. A threshold shift is the vacuum step of a blank, which is the same stack with a layer of HfO₂, less this stack's. The blank's layer has as many cations as this one. What HSE06 adds to the blank is taken from a blank with eight. No cell was tested for whether bonds still join the silica to the hafnia.", "check_against_measurements": "At this dose the method failed its check. With La, Al and Y, mean shifts from the blank were 0.165 V off, where predicting no shift gives 0.166, though the three came out in the measured order. From the stack with no layer, which wasn't the check's zero, they were 0.05 V off. The measured values were interpolated or scaled from other doses, and the other elements and quantities are unchecked at this one. No measured shift was compared for Ga.", "limits": "There is no silicon channel, gate metal or fixed charge, and the layer was put at the interface by hand. The potentials have no explicit long-range electrostatics. PET-MAD's energies favour large dipoles more than r²SCAN's do, so it probably exaggerates differences between layers. The slab's free faces can set its gap. The melt's height is fixed by an assumed volume for each oxide, which the added thickness mostly repeats.", "note": "This is one small glass. Its step scatters from glass to glass by 0.6 to 1.2 V, depending on the layer, so only the mean of many is a prediction. A state's shares are as the DFT code divides it among the atoms, and another division would give other shares.", "zero_of_the_shifts": "The blank only adds HfO₂ to HfO₂, which should shift nothing, yet its vacuum step lies 0.21 ± 0.05 V from that of the stack with no layer, for an unknown cause. So the zero of these shifts is unsure by about that much, and those from the blank were mostly more negative than the measured ones.", "threshold_shift_of_all_cells_V": {"mean": 0.1, "standard_error": 0.074, "cells": 126, "mean_from_the_stack_with_no_layer": 0.311}, "r2SCAN": {"vacuum_step_hafnia_less_silica_eV": -1.147, "slab_gap_eV": 4.267, "highest_filled_state_shares": {"O": 0.94, "Si": 0.0, "Hf": 0.04, "Ga": 0.02}, "lowest_empty_state_shares": {"O": 0.52, "Si": 0.02, "Hf": 0.29, "Ga": 0.17}, "threshold_shift_V": -0.3, "largest_force_left_eV_per_angstrom": 0.08, "dopants": {"Ga": {"effective_coordination_number": 3.83, "oxygen_bond_angstrom": 1.834, "share_of_its_oxygens_on_Si": 0.13, "share_of_its_oxygens_on_Hf": 0.87}}, "Si_O_Si_bridges": 43, "oxygens_on_one_Si": 10, "O_O_bonds": 0}, "structure_from_the_learned_potentials": {"cell_angstrom": [10.5, 10.5, 28.0], "elements": "O Si O O O O Si O O O Si O O Si O O Si Si Si O O Si O O O Si Si O Si O O O Si O O Si Si O O Si O Si O Si O O O O Si Si O O Si O O Si O O Si O O O O O O O Si O O O Si O O O Hf O O O O O Hf O O Hf O O Hf O O O Hf O O O Hf O O O Hf O Hf O O O O O O O O O O O Hf O O Hf Hf Hf O O Hf O O Hf Hf Hf Hf Hf Hf Hf O O O Hf Hf Hf O O O O O O Hf O O Ga O Ga O Ga O O Ga O", "tags": "0100100010110011011101001011001101001001100010000001001000010111011011111122122211121122122121122121112221121222221121222221212221111111211112121111111111", "positions_angstrom": [[7.891, 5.193, 6.63], [9.276, 1.333, 10.859], [6.822, 0.282, 8.36], [1.609, 0.13, 8.31], [1.877, 1.62, 10.56], [0.536, 1.276, 6.188], [8.693, 3.921, 7.294], [8.406, 7.182, 8.331], [1.706, 0.648, 16.744], [0.491, 7.145, 8.223], [9.571, 4.607, 10.261], [7.908, 1.896, 10.159], [2.058, 3.404, 5.68], [9.74, 7.282, 9.27], [9.888, 6.167, 10.388], [6.871, 8.696, 10.236], [4.563, 2.6, 8.568], [1.953, 8.303, 11.747], [1.124, 2.793, 11.407], [6.772, 6.544, 11.873], [5.439, 8.671, 8.063], [9.553, 9.063, 11.66], [3.94, 5.146, 5.541], [1.858, 6.798, 5.95], [3.262, 5.16, 10.216], [4.308, 0.776, 6.24], [5.979, 7.702, 11.167], [0.631, 9.214, 11.87], [6.03, 9.64, 9.213], [7.02, 7.79, 6.157], [4.727, 0.813, 12.758], [3.045, 9.486, 11.833], [7.302, 1.797, 8.626], [9.53, 8.625, 10.095], [4.41, 7.724, 5.795], [0.564, 7.515, 6.627], [4.509, 10.085, 11.783], [9.622, 7.086, 5.999], [4.414, 2.258, 5.491], [3.683, 3.912, 11.129], [3.081, 5.327, 16.125], [1.221, 1.483, 9.112], [6.127, 2.892, 8.666], [3.434, 6.524, 6.277], [0.518, 3.908, 10.396], [3.928, 3.719, 7.614], [5.436, 10.142, 5.882], [4.317, 1.161, 7.831], [8.194, 6.815, 6.751], [3.628, 3.622, 6.025], [8.135, 2.38, 7.342], [10.251, 2.112, 11.974], [0.884, 2.815, 6.609], [3.536, 6.479, 7.887], [10.146, 1.242, 9.476], [1.424, 10.497, 6.688], [8.848, 4.271, 8.855], [2.868, 0.084, 5.952], [5.616, 8.594, 6.446], [4.592, 3.284, 14.792], [0.703, 9.109, 6.37], [5.378, 8.739, 12.366], [2.419, 3.493, 12.127], [4.965, 10.34, 10.238], [10.112, 3.799, 6.521], [4.037, 2.728, 10.08], [3.411, 6.629, 9.557], [1.507, 2.741, 8.125], [4.794, 7.19, 10.204], [8.838, 0.012, 11.66], [3.1, 4.662, 17.636], [2.249, 7.542, 10.295], [6.732, 8.497, 17.977], [8.714, 7.725, 16.111], [10.202, 0.608, 20.98], [8.455, 9.992, 20.693], [6.851, 2.98, 17.928], [6.703, 9.67, 22.504], [8.454, 7.268, 20.5], [8.45, 2.018, 20.493], [4.957, 5.153, 15.112], [7.01, 2.839, 13.364], [9.882, 2.85, 17.384], [4.952, 8.522, 22.082], [4.091, 6.67, 14.162], [3.176, 8.659, 18.506], [1.451, 8.524, 22.085], [1.451, 4.746, 20.695], [6.499, 8.888, 14.882], [4.952, 9.993, 20.69], [8.451, 3.269, 22.079], [6.665, 0.705, 18.934], [8.453, 4.743, 20.693], [6.712, 6.155, 18.958], [8.498, 7.422, 18.116], [3.203, 1.977, 22.449], [3.207, 7.228, 22.458], [4.995, 4.092, 12.086], [6.702, 5.857, 20.984], [3.247, 5.938, 18.683], [7.88, 7.521, 14.409], [0.024, 6.094, 18.599], [4.95, 4.745, 20.694], [6.699, 7.229, 22.452], [6.701, 1.977, 22.447], [3.173, 1.073, 18.852], [4.589, 8.132, 16.46], [4.948, 7.27, 20.498], [5.566, 5.723, 16.889], [4.95, 2.019, 20.493], [10.198, 1.976, 22.452], [1.451, 9.994, 20.692], [3.202, 0.608, 20.978], [1.449, 7.272, 20.503], [3.238, 9.384, 14.696], [10.347, 4.764, 17.045], [8.453, 8.522, 22.084], [5.034, 1.782, 18.349], [3.201, 9.67, 22.505], [1.448, 2.021, 20.495], [4.95, 3.269, 22.079], [10.204, 9.668, 22.508], [10.199, 7.226, 22.461], [2.016, 6.79, 14.914], [10.201, 5.859, 20.987], [1.282, 1.813, 18.227], [1.45, 3.272, 22.081], [6.704, 0.606, 20.977], [3.201, 5.86, 20.986], [3.133, 9.749, 16.648], [10.032, 8.633, 18.5], [4.221, 3.547, 17.823], [4.95, 0.327, 16.847], [6.989, 4.58, 12.493], [4.962, 7.373, 18.236], [8.414, 1.542, 18.148], [6.701, 4.418, 22.507], [7.997, 0.393, 16.662], [1.666, 3.894, 17.815], [10.2, 0.806, 18.896], [1.651, 7.987, 16.469], [10.201, 4.417, 22.509], [1.273, 7.812, 18.482], [3.2, 4.418, 22.509], [8.595, 4.275, 11.476], [6.554, 9.809, 16.632], [8.902, 8.185, 12.865], [5.302, 2.331, 13.453], [8.468, 5.408, 17.211], [4.733, 8.417, 14.446], [1.808, 7.273, 12.995], [6.906, 5.662, 14.319], [6.859, 4.743, 17.771], [0.501, 5.569, 15.365]]}, "structure_after_r2SCAN": {"cell_angstrom": [10.5, 10.5, 28.0], "elements": "O Si O O O O Si O O O Si O O Si O O Si Si Si O O Si O O O Si Si O Si O O O Si O O Si Si O O Si O Si O Si O O O O Si Si O O Si O O Si O O Si O O O O O O O Si O O O Si O O O Hf O O O O O Hf O O Hf O O Hf O O O Hf O O O Hf O O O Hf O Hf O O O O O O O O O O O Hf O O Hf Hf Hf O O Hf O O Hf Hf Hf Hf Hf Hf Hf O O O Hf Hf Hf O O O O O O Hf O O Ga O Ga O Ga O O Ga O", "tags": "0100100010110011011101001011001101001001100010000001001000010111011011111122122211121122122121122121112221121222221121222221212221111111211112121111111111", "positions_angstrom": [[7.891, 5.193, 6.63], [9.272, 1.352, 10.872], [6.822, 0.282, 8.36], [1.609, 0.13, 8.31], [1.897, 1.619, 10.551], [0.536, 1.276, 6.188], [8.693, 3.921, 7.294], [8.406, 7.182, 8.331], [1.718, 0.169, 16.346], [0.491, 7.145, 8.223], [9.653, 4.613, 10.221], [7.905, 1.912, 10.155], [2.058, 3.404, 5.68], [9.74, 7.282, 9.27], [9.951, 6.175, 10.376], [6.886, 8.656, 10.19], [4.563, 2.6, 8.568], [1.963, 8.275, 11.64], [1.138, 2.782, 11.404], [6.932, 6.468, 11.836], [5.439, 8.671, 8.063], [9.59, 9.073, 11.586], [3.94, 5.146, 5.541], [1.858, 6.798, 5.95], [3.203, 5.111, 10.219], [4.308, 0.776, 6.24], [6.069, 7.551, 11.058], [0.669, 9.222, 11.756], [6.03, 9.64, 9.213], [7.02, 7.79, 6.157], [4.866, 0.539, 12.801], [3.033, 9.465, 11.772], [7.302, 1.797, 8.626], [9.532, 8.662, 10.018], [4.41, 7.724, 5.795], [0.564, 7.515, 6.627], [4.535, 9.912, 11.754], [9.622, 7.086, 5.999], [4.414, 2.258, 5.491], [3.677, 3.898, 11.16], [3.141, 4.789, 15.718], [1.221, 1.483, 9.112], [6.127, 2.892, 8.666], [3.434, 6.524, 6.277], [0.58, 3.889, 10.353], [3.928, 3.719, 7.614], [5.436, 10.142, 5.882], [4.317, 1.161, 7.831], [8.194, 6.815, 6.751], [3.628, 3.622, 6.025], [8.135, 2.38, 7.342], [10.266, 2.117, 11.977], [0.884, 2.815, 6.609], [3.536, 6.479, 7.887], [10.146, 1.258, 9.489], [1.424, 10.497, 6.688], [8.848, 4.271, 8.855], [2.868, 0.084, 5.952], [5.616, 8.594, 6.446], [5.061, 2.789, 14.824], [0.703, 9.109, 6.37], [5.326, 8.5, 12.22], [2.41, 3.479, 12.158], [4.967, 10.304, 10.235], [10.112, 3.799, 6.521], [4.086, 2.73, 10.106], [3.463, 6.554, 9.532], [1.507, 2.741, 8.125], [4.945, 6.929, 10.096], [8.854, 0.009, 11.643], [3.164, 4.158, 17.242], [2.368, 7.564, 10.198], [6.832, 7.978, 17.616], [8.787, 7.229, 15.744], [10.304, 0.047, 20.569], [8.557, 9.431, 20.282], [6.941, 2.48, 17.553], [6.805, 9.109, 22.094], [8.555, 6.708, 20.09], [8.552, 1.458, 20.082], [4.972, 4.732, 14.711], [7.237, 2.523, 12.932], [9.971, 2.329, 17.0], [5.053, 7.962, 21.671], [4.066, 6.313, 13.834], [3.254, 8.155, 18.198], [1.553, 7.963, 21.674], [1.553, 4.185, 20.284], [6.559, 8.433, 14.602], [5.053, 9.432, 20.279], [8.553, 2.709, 21.668], [6.764, 0.179, 18.522], [8.554, 4.183, 20.282], [6.802, 5.606, 18.547], [8.597, 6.871, 17.728], [3.305, 1.416, 22.038], [3.308, 6.668, 22.047], [4.949, 4.162, 12.147], [6.804, 5.296, 20.573], [3.284, 5.448, 18.269], [7.935, 7.136, 14.043], [0.098, 5.547, 18.177], [5.051, 4.184, 20.283], [6.8, 6.668, 22.042], [6.803, 1.417, 22.036], [3.274, 0.509, 18.395], [4.617, 7.679, 16.147], [5.05, 6.709, 20.087], [5.605, 5.288, 16.479], [5.051, 1.458, 20.082], [10.3, 1.415, 22.041], [1.553, 9.433, 20.282], [3.303, 0.047, 20.567], [1.55, 6.711, 20.092], [3.367, 9.123, 14.452], [10.405, 4.234, 16.62], [8.555, 7.961, 21.673], [5.146, 1.31, 17.96], [3.302, 9.109, 22.094], [1.55, 1.46, 20.084], [5.052, 2.709, 21.668], [10.305, 9.108, 22.098], [10.301, 6.666, 22.05], [2.033, 6.347, 14.564], [10.303, 5.299, 20.576], [1.346, 1.314, 17.828], [1.552, 2.711, 21.67], [6.805, 0.046, 20.566], [3.302, 5.299, 20.575], [3.224, 9.36, 16.397], [10.128, 8.078, 18.127], [4.302, 3.091, 17.546], [5.086, -0.123, 16.467], [6.994, 4.34, 12.257], [5.048, 6.874, 17.872], [8.516, 1.049, 17.759], [6.803, 3.857, 22.096], [8.095, -0.056, 16.235], [1.738, 3.38, 17.388], [10.285, 0.278, 18.492], [1.762, 7.514, 16.112], [10.303, 3.856, 22.098], [1.376, 7.268, 18.099], [3.301, 3.857, 22.098], [8.731, 4.272, 11.461], [6.675, 9.34, 16.332], [8.983, 8.102, 12.708], [5.792, 1.775, 13.586], [8.532, 4.864, 16.781], [4.755, 8.017, 14.216], [1.754, 7.145, 12.777], [6.949, 5.242, 14.067], [6.894, 4.237, 17.298], [0.564, 5.068, 14.96]]}, "run_times": ["melt and quench of 2 cells with the learned potential PET-MAD, 64 runs (154 atoms): 1,950 to 4,652 s each on 4 vCPUs (AMD EPYC, Intel Xeon).", "r²SCAN relaxation, 128 runs (154 atoms): 86 to 663 s each on 16 vCPUs (AMD EPYC, Intel Xeon).", "HSE06 single point, 4 runs (154 atoms): 330 to 685 s each on 16 vCPUs (AMD EPYC, Intel Xeon)."]}